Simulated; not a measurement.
{"formula": "Mg8Pd2Sn3", "space_group": "Cmmm", "property": "plasma frequency and Fermi velocity", "method": {"name": "r²SCAN", "program": "The DFT code and BoltzTraP2 26.3.1", "known_error": "In our tests on 28 metals, its plasma frequencies missed the measured ones by 13% in the median and were mostly too high, most of all in the magnets Fe and FeSn, at 1.7 and 2.6 times the measured."}, "notes": ["BoltzTraP2 interpolated the bands from 325 irreducible k-points. The sums over the Fermi surface are at 300 K, without spin–orbit coupling. The plasma frequency is Drude's, unscreened. All electrons are taken to have one mean free path λ, which isn't calculated. Correlations that make electrons heavier are left out."], "structure": {"cell": {"a": 8.888, "b": 13.656, "c": 4.775}, "sites": [["Mg", "4i", 0, 0.171, 0], ["Mg", "4i", 0, 0.3763, 0], ["Mg", "8q", 0.2163, 0.1405, 0.5], ["Pd", "4j", 0, 0.2818, 0.5], ["Sn", "2c", 0.5, 0, 0.5], ["Sn", "4g", 0.2034, 0, 0]], "relaxed_in": "r²SCAN", "starting_structure": "a calculated one from the Alexandria database"}, "values": {"plasma_frequency_eV": 4.01, "rms_fermi_velocity_1e5_m_per_s": 6.84, "resistivity_times_mean_free_path_1e-16_ohm_m2": 22.4, "lowest_plasma_frequency_eV": 2.67, "highest_plasma_frequency_eV": 4.64, "resistivity_times_mean_free_path_along_best_axis_1e-16_ohm_m2": 16.2, "resistivity_times_mean_free_path_along_worst_axis_1e-16_ohm_m2": 45.5}, "ground_state": {"method": "r²SCAN", "program": "dft", "energy_above_hull_meV_per_atom": 120, "magnetic_order": "none"}, "notes_on_the_results": {"notes": ["The plasma frequency is 4.64 eV along c, 4.41 along a and 2.67 along b, with a root mean square of 4.01. On their own k-mesh, these sums have 0.29 states per eV and atom at the Fermi level.", "The resistivity times λ is 16.2 × 10⁻¹⁶ Ω m² along c, 20.0 along a and 45.5 along b, with a harmonic mean of 22.4."]}, "run_times": {"this_property": ["r²SCAN single point with band energies, 5 runs (13 atoms, 144 k-points): from 9 s (bands at 325 k-points) to 34 s (bands at 320 k-points) on 16 vCPUs, summing to 1.7 min.", "BoltzTraP2, band interpolation and Boltzmann transport, 3 runs (13 atoms, 6 bands): from 5 s (54 irreducible k-points) to 9 s (139 irreducible k-points) on 4 vCPUs (AMD EPYC), summing to 21 s.", "Together these used 28 vCPU-minutes."]}}